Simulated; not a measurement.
{"formula": "Yb3GeO", "space_group": "Pnma", "property": "electric field gradients and quadrupole couplings", "method": {"name": "r²SCAN", "program": "dft", "known_error": "In our tests on 74 crystals, 83 quadrupole couplings of various elements lay typically 10% from the measured ones, and within 25% four times in five, though small ones can be far off."}, "notes": ["The gradients are for atoms at rest. Vzz is the tensor's principal value of largest size. A coupling is the size of eQVzz/h, for the isotope's tabulated quadrupole moment Q (Stone, IAEA, INDC(NDS)-0833, 2021). A site's number counts its element's sites in the structure's order.", "Spin–orbit coupling is left out, which can move the gradients at and beside Yb. In our tests it moved some heavy elements' by next to nothing, and Bi's in Bi₂Se₃ by over half.", "The remaining notes are on the crystal's structure and ground state.", "r²SCAN binds trivalent Yb too weakly, by about 0.6 eV for each Yb atom beyond its usual error, and divalent YbCl₂ by 0.4, in our tests against measurement."], "caution": "Some of these results are doubtful; see the notes after them.", "values": {"sites": {"Yb1": {"Vzz_1e21_V_per_m2": null}, "Yb2": {"Vzz_1e21_V_per_m2": null}, "Ge": {"Vzz_1e21_V_per_m2": 4.5, "asymmetry": 0.71, "isotope": "73Ge", "quadrupole_coupling_size_MHz": 21.3, "highest_NQR_line_MHz": 3.4}, "O": {"Vzz_1e21_V_per_m2": 0.25, "asymmetry": 0.25, "Vzz_axis": "at 62° to its shortest bond (to Yb)", "isotope": "17O", "quadrupole_coupling_size_MHz": 0.152, "highest_NQR_line_MHz": 0.045}}}, "structure": {"cell": {"a": 6.594, "b": 9.401, "c": 6.554}, "sites": [["Yb", "4c", 0.0056, 0.25, 0.048], ["Yb", "8d", 0.2108, 0.0244, 0.7105], ["Ge", "4c", 0.4731, 0.25, 0.993], ["O", "4a", 0, 0, 0]], "relaxed_in": "r²SCAN", "starting_structure": "a calculated one from the Materials Project"}, "ground_state": {"method": "r²SCAN", "program": "dft", "energy_above_hull_meV_per_atom": 0, "magnetic_order": "none"}, "notes_on_the_results": {"notes": ["In 10²¹ V/m², Vzz comes out as −18.2 (asymmetry 0.26) at Yb1 and −16.7 (asymmetry 0.22) at Yb2. That isn't given as a value, since the f shell may be partly filled, and this calculation can't be relied on for which of its orbitals are filled.", "By Löwdin's projections, O's p orbital along the axis of Vzz holds 1.64 electrons, and the two across it 1.65 each on average. These counts move charge from anions to cations, so they compare only between sites with like neighbours, and to about 0.03 electron. In our tests an imbalance of under 0.2 electron followed the gradient poorly.", "At Ge, a coarser mesh of k-points may change the gradient by up to a quarter, or by 0.04 × 10²¹ V/m² where it is small.", "The remaining notes are on the crystal's structure and ground state.", "r²SCAN puts ytterbium's filled 4f states too high, which often closes a gap. In that functional the crystal's electrons nearly fill whole bands, so the real one may well be a semiconductor.", "Spin–orbit coupling takes the ground state's density of states at the Fermi level from 0.29 to 4.72 per eV per atom. So large a change may come from a sharp peak, and is then unreliable."]}, "run_times": {"this_property": ["r²SCAN single point with electric field gradients, 2 runs (20 atoms): 36 s (216 k-points) and 72 s (480 k-points) on 16 vCPUs (AMD EPYC).", "r²SCAN single point (20 atoms, 216 k-points): 56 s on 16 vCPUs (AMD EPYC).", "Together these used 44 vCPU-minutes."]}}